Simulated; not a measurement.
{"series": "insertion in a surface bond, as the reaction changes (crystal: Ge; face: (001)-2×1; cover of the other sites: Cl; at a surface Sn atom next to Ge)", "what_changes": "the reaction", "about": "These values are gathered from the members' own records, and the series may have further members that aren't given here. A pair of members is compared in the methods that have both. The methods disagree on it if two put it in opposite orders, each by more than any stated margin, and it's otherwise too close to tell if one is within that margin. Signs are counted likewise. A percentage is null where the mean size is within the margin. Agreement between methods doesn't show that they're right.", "quantities": [{"quantity": "the barrier from the lowest earlier minimum on the surface to the saddle, in eV", "methods_and_checks": ["Plane-wave PAW DFT on slabs in the DFT code, with no zero-point terms. A learned potential proposed the structures, r²SCAN+rVV10 converged them, and any other method is a single point on those. This sort of step hasn't been checked against measurements. Where 17 of our saddles' energies from the gas were set against experiments, mostly for small molecules on silicon and metals, r²SCAN+rVV10 was off by 0.38 eV on average (70% of their mean size), and too low in 16. On the same structures the error was 0.30 eV (55%) in rev-vdW-DF2, 0.28 eV (51%) in RPBE. RPBE has no dispersion term, so can put a state that dispersion binds, as it does a large adsorbed molecule, far too high. The methods' agreement is therefore also counted without it. A value “on a cluster” is a hybrid's on the slab, corrected to the named method on a cluster that is cut from it, and so isn't independent of that hybrid's."], "members": [{"member": "GeCl₂(g) + Cl* → GeCl₃*", "r²SCAN+rVV10": 0.31, "CCSD(T) on a cluster": 0.44, "HSE06-D3(BJ)": 0.32, "rev-vdW-DF2": 0.42, "RPBE": 0.24, "ωB97M-V": 0.53}, {"member": "GeH₂(g) + Cl* → GeH₂Cl*", "note": "A path with no barrier was found."}, {"member": "SiCl₂(g) + Cl* → SiCl₃*", "note": "A path with no barrier was found."}, {"member": "SiH₂(g) + Cl* → SiH₂Cl*", "note": "Its own record lists a doubt.", "r²SCAN+rVV10": 0.21, "CCSD(T) on a cluster": 0.16, "HSE06-D3(BJ)": 0.17, "rev-vdW-DF2": 0.23, "RPBE": 0.34, "ωB97M-V": 0.12}], "agreement": {"margin": 0.03, "all methods but CCSD(T) on a cluster and RPBE": {"on_each_member's_sign": {"agree": 2, "disagree": 0}, "on_each_pair's_order": {"agree": 1, "disagree": 0}}, "all methods": {"on_each_member's_sign": {"agree": 2, "disagree": 0}, "on_each_pair's_order": {"agree": 0, "disagree": 1}}, "HSE06-D3(BJ) against r²SCAN+rVV10": {"on_each_member's_sign": {"agree": 2, "disagree": 0}, "on_each_pair's_order": {"agree": 1, "disagree": 0}, "mean_difference": -0.015, "mean_absolute_difference_as_percent_of_the_mean_size": 9.6, "mean_absolute_difference_in_changes_between_members_as_percent_of_their_mean_size": 50.0}, "rev-vdW-DF2 against r²SCAN+rVV10": {"on_each_member's_sign": {"agree": 2, "disagree": 0}, "on_each_pair's_order": {"agree": 1, "disagree": 0}, "mean_difference": 0.065, "mean_absolute_difference_as_percent_of_the_mean_size": 25.0, "mean_absolute_difference_in_changes_between_members_as_percent_of_their_mean_size": 90.0}, "ωB97M-V against r²SCAN+rVV10": {"on_each_member's_sign": {"agree": 2, "disagree": 0}, "on_each_pair's_order": {"agree": 1, "disagree": 0}, "mean_difference": 0.065, "mean_absolute_difference_as_percent_of_the_mean_size": 59.6, "mean_absolute_difference_in_changes_between_members_as_percent_of_their_mean_size": 310.0}, "CCSD(T) on a cluster against r²SCAN+rVV10": {"on_each_member's_sign": {"agree": 2, "disagree": 0}, "on_each_pair's_order": {"agree": 1, "disagree": 0}, "mean_difference": 0.04, "mean_absolute_difference_as_percent_of_the_mean_size": 34.6, "mean_absolute_difference_in_changes_between_members_as_percent_of_their_mean_size": 180.0}, "RPBE against r²SCAN+rVV10": {"on_each_member's_sign": {"agree": 2, "disagree": 0}, "on_each_pair's_order": {"agree": 0, "disagree": 1}, "mean_difference": 0.03, "mean_absolute_difference_as_percent_of_the_mean_size": 38.5, "mean_absolute_difference_in_changes_between_members_as_percent_of_their_mean_size": 200.0}}}, {"quantity": "the largest rise on the whole way from the reactants to the products, any desorption included, in eV", "methods_and_checks": ["Plane-wave PAW DFT on slabs in the DFT code, with no zero-point terms. A learned potential proposed the structures, r²SCAN+rVV10 converged them, and any other method is a single point on those. This sort of step hasn't been checked against measurements. Where 17 of our saddles' energies from the gas were set against experiments, mostly for small molecules on silicon and metals, r²SCAN+rVV10 was off by 0.38 eV on average (70% of their mean size), and too low in 16. On the same structures the error was 0.30 eV (55%) in rev-vdW-DF2, 0.28 eV (51%) in RPBE. RPBE has no dispersion term, so can put a state that dispersion binds, as it does a large adsorbed molecule, far too high. The methods' agreement is therefore also counted without it. A value “on a cluster” is a hybrid's on the slab, corrected to the named method on a cluster that is cut from it, and so isn't independent of that hybrid's."], "members": [{"member": "GeCl₂(g) + Cl* → GeCl₃*", "r²SCAN+rVV10": 0.31, "CCSD(T) on a cluster": 0.44, "HSE06-D3(BJ)": 0.32, "rev-vdW-DF2": 0.42, "RPBE": 0.77, "ωB97M-V": 0.53}, {"member": "GeH₂(g) + Cl* → GeH₂Cl*", "note": "A path with no barrier was found. The rise from the adsorbed complex is unknown."}, {"member": "SiCl₂(g) + Cl* → SiCl₃*", "note": "No saddle was found.", "r²SCAN+rVV10": 0.0}, {"member": "SiH₂(g) + Cl* → SiH₂Cl*", "note": "Its own record lists a doubt.", "r²SCAN+rVV10": 0.21, "CCSD(T) on a cluster": 0.16, "HSE06-D3(BJ)": 0.17, "rev-vdW-DF2": 0.23, "RPBE": 0.34, "ωB97M-V": 0.12}], "agreement": {"margin": 0.03, "all methods but CCSD(T) on a cluster and RPBE": {"on_each_member's_sign": {"agree": 2, "disagree": 0}, "on_each_pair's_order": {"agree": 1, "disagree": 0}}, "all methods": {"on_each_member's_sign": {"agree": 2, "disagree": 0}, "on_each_pair's_order": {"agree": 1, "disagree": 0}}, "HSE06-D3(BJ) against r²SCAN+rVV10": {"on_each_member's_sign": {"agree": 2, "disagree": 0}, "on_each_pair's_order": {"agree": 1, "disagree": 0}, "mean_difference": -0.015, "mean_absolute_difference_as_percent_of_the_mean_size": 9.6, "mean_absolute_difference_in_changes_between_members_as_percent_of_their_mean_size": 50.0}, "rev-vdW-DF2 against r²SCAN+rVV10": {"on_each_member's_sign": {"agree": 2, "disagree": 0}, "on_each_pair's_order": {"agree": 1, "disagree": 0}, "mean_difference": 0.065, "mean_absolute_difference_as_percent_of_the_mean_size": 25.0, "mean_absolute_difference_in_changes_between_members_as_percent_of_their_mean_size": 90.0}, "ωB97M-V against r²SCAN+rVV10": {"on_each_member's_sign": {"agree": 2, "disagree": 0}, "on_each_pair's_order": {"agree": 1, "disagree": 0}, "mean_difference": 0.065, "mean_absolute_difference_as_percent_of_the_mean_size": 59.6, "mean_absolute_difference_in_changes_between_members_as_percent_of_their_mean_size": 310.0}, "CCSD(T) on a cluster against r²SCAN+rVV10": {"on_each_member's_sign": {"agree": 2, "disagree": 0}, "on_each_pair's_order": {"agree": 1, "disagree": 0}, "mean_difference": 0.04, "mean_absolute_difference_as_percent_of_the_mean_size": 34.6, "mean_absolute_difference_in_changes_between_members_as_percent_of_their_mean_size": 180.0}, "RPBE against r²SCAN+rVV10": {"on_each_member's_sign": {"agree": 2, "disagree": 0}, "on_each_pair's_order": {"agree": 1, "disagree": 0}, "mean_difference": 0.295, "mean_absolute_difference_as_percent_of_the_mean_size": 113.5, "mean_absolute_difference_in_changes_between_members_as_percent_of_their_mean_size": 330.0}}}, {"quantity": "the saddle's energy from the gas, in eV", "methods_and_checks": ["Plane-wave PAW DFT on slabs in the DFT code, with no zero-point terms. A learned potential proposed the structures, r²SCAN+rVV10 converged them, and any other method is a single point on those. This sort of step hasn't been checked against measurements. Where 17 of our saddles' energies from the gas were set against experiments, mostly for small molecules on silicon and metals, r²SCAN+rVV10 was off by 0.38 eV on average (70% of their mean size), and too low in 16. On the same structures the error was 0.30 eV (55%) in rev-vdW-DF2, 0.28 eV (51%) in RPBE. RPBE has no dispersion term, so can put a state that dispersion binds, as it does a large adsorbed molecule, far too high. The methods' agreement is therefore also counted without it. A value “on a cluster” is a hybrid's on the slab, corrected to the named method on a cluster that is cut from it, and so isn't independent of that hybrid's."], "members": [{"member": "GeCl₂(g) + Cl* → GeCl₃*", "r²SCAN+rVV10": -0.16, "CCSD(T) on a cluster": 0.05, "HSE06-D3(BJ)": -0.18, "rev-vdW-DF2": 0.01, "RPBE": 0.77, "ωB97M-V": 0.1}, {"member": "GeH₂(g) + Cl* → GeH₂Cl*", "note": "A path with no barrier was found."}, {"member": "SiCl₂(g) + Cl* → SiCl₃*", "note": "A path with no barrier was found."}, {"member": "SiH₂(g) + Cl* → SiH₂Cl*", "note": "Its own record lists a doubt.", "r²SCAN+rVV10": -1.68, "CCSD(T) on a cluster": -1.34, "HSE06-D3(BJ)": -1.66, "rev-vdW-DF2": -1.61, "RPBE": -0.76, "ωB97M-V": -1.42}], "agreement": {"margin": 0.03, "all methods but CCSD(T) on a cluster and RPBE": {"on_each_member's_sign": {"agree": 1, "disagree": 1}, "on_each_pair's_order": {"agree": 1, "disagree": 0}}, "all methods": {"on_each_member's_sign": {"agree": 1, "disagree": 1}, "on_each_pair's_order": {"agree": 1, "disagree": 0}}, "HSE06-D3(BJ) against r²SCAN+rVV10": {"on_each_member's_sign": {"agree": 2, "disagree": 0}, "on_each_pair's_order": {"agree": 1, "disagree": 0}, "mean_difference": 0.0, "mean_absolute_difference_as_percent_of_the_mean_size": 2.2, "mean_absolute_difference_in_changes_between_members_as_percent_of_their_mean_size": 2.6}, "rev-vdW-DF2 against r²SCAN+rVV10": {"on_each_member's_sign": {"agree": 1, "disagree": 0, "too_close_to_tell": 1}, "on_each_pair's_order": {"agree": 1, "disagree": 0}, "mean_difference": 0.12, "mean_absolute_difference_as_percent_of_the_mean_size": 13.0, "mean_absolute_difference_in_changes_between_members_as_percent_of_their_mean_size": 6.6}, "ωB97M-V against r²SCAN+rVV10": {"on_each_member's_sign": {"agree": 1, "disagree": 1}, "on_each_pair's_order": {"agree": 1, "disagree": 0}, "mean_difference": 0.26, "mean_absolute_difference_as_percent_of_the_mean_size": 28.3, "mean_absolute_difference_in_changes_between_members_as_percent_of_their_mean_size": 0.0}, "CCSD(T) on a cluster against r²SCAN+rVV10": {"on_each_member's_sign": {"agree": 1, "disagree": 1}, "on_each_pair's_order": {"agree": 1, "disagree": 0}, "mean_difference": 0.275, "mean_absolute_difference_as_percent_of_the_mean_size": 29.9, "mean_absolute_difference_in_changes_between_members_as_percent_of_their_mean_size": 8.6}, "RPBE against r²SCAN+rVV10": {"on_each_member's_sign": {"agree": 1, "disagree": 1}, "on_each_pair's_order": {"agree": 1, "disagree": 0}, "mean_difference": 0.925, "mean_absolute_difference_as_percent_of_the_mean_size": 100.5, "mean_absolute_difference_in_changes_between_members_as_percent_of_their_mean_size": 0.7}}}, {"quantity": "the adsorption energy, in eV", "methods_and_checks": ["Plane-wave PAW DFT on slabs in the DFT code, with no zero-point terms. A learned potential proposed the structures, r²SCAN+rVV10 converged them, and any other method is a single point on those. This sort of step hasn't been checked against measurements. Where 17 of our saddles' energies from the gas were set against experiments, mostly for small molecules on silicon and metals, r²SCAN+rVV10 was off by 0.38 eV on average (70% of their mean size), and too low in 16. On the same structures the error was 0.30 eV (55%) in rev-vdW-DF2, 0.28 eV (51%) in RPBE. RPBE has no dispersion term, so can put a state that dispersion binds, as it does a large adsorbed molecule, far too high. The methods' agreement is therefore also counted without it. A value “on a cluster” is a hybrid's on the slab, corrected to the named method on a cluster that is cut from it, and so isn't independent of that hybrid's."], "members": [{"member": "GeCl₂(g) + Cl* → GeCl₃*", "r²SCAN+rVV10": -0.47, "CCSD(T) on a cluster": -0.39, "HSE06-D3(BJ)": -0.5, "rev-vdW-DF2": -0.41, "RPBE": 0.54, "ωB97M-V": -0.43}, {"member": "GeH₂(g) + Cl* → GeH₂Cl*", "r²SCAN+rVV10": -1.49, "CCSD(T) on a cluster": -1.23, "HSE06-D3(BJ)": -1.46, "rev-vdW-DF2": -1.33, "RPBE": -0.6, "ωB97M-V": -1.24}, {"member": "SiH₂(g) + Cl* → SiH₂Cl*", "note": "Its own record lists a doubt.", "r²SCAN+rVV10": -1.89, "CCSD(T) on a cluster": -1.5, "HSE06-D3(BJ)": -1.83, "rev-vdW-DF2": -1.83, "RPBE": -1.1, "ωB97M-V": -1.54}], "agreement": {"margin": 0.03, "all methods but CCSD(T) on a cluster and RPBE": {"on_each_member's_sign": {"agree": 3, "disagree": 0}, "on_each_pair's_order": {"agree": 3, "disagree": 0}}, "all methods": {"on_each_member's_sign": {"agree": 2, "disagree": 1}, "on_each_pair's_order": {"agree": 3, "disagree": 0}}, "HSE06-D3(BJ) against r²SCAN+rVV10": {"on_each_member's_sign": {"agree": 3, "disagree": 0}, "on_each_pair's_order": {"agree": 3, "disagree": 0}, "mean_difference": 0.02, "mean_absolute_difference_as_percent_of_the_mean_size": 3.1, "mean_absolute_difference_in_changes_between_members_as_percent_of_their_mean_size": 6.3}, "rev-vdW-DF2 against r²SCAN+rVV10": {"on_each_member's_sign": {"agree": 3, "disagree": 0}, "on_each_pair's_order": {"agree": 3, "disagree": 0}, "mean_difference": 0.0933, "mean_absolute_difference_as_percent_of_the_mean_size": 7.3, "mean_absolute_difference_in_changes_between_members_as_percent_of_their_mean_size": 7.0}, "ωB97M-V against r²SCAN+rVV10": {"on_each_member's_sign": {"agree": 3, "disagree": 0}, "on_each_pair's_order": {"agree": 3, "disagree": 0}, "mean_difference": 0.213, "mean_absolute_difference_as_percent_of_the_mean_size": 16.6, "mean_absolute_difference_in_changes_between_members_as_percent_of_their_mean_size": 21.8}, "CCSD(T) on a cluster against r²SCAN+rVV10": {"on_each_member's_sign": {"agree": 3, "disagree": 0}, "on_each_pair's_order": {"agree": 3, "disagree": 0}, "mean_difference": 0.243, "mean_absolute_difference_as_percent_of_the_mean_size": 19.0, "mean_absolute_difference_in_changes_between_members_as_percent_of_their_mean_size": 21.8}, "RPBE against r²SCAN+rVV10": {"on_each_member's_sign": {"agree": 2, "disagree": 1}, "on_each_pair's_order": {"agree": 3, "disagree": 0}, "mean_difference": 0.897, "mean_absolute_difference_as_percent_of_the_mean_size": 69.9, "mean_absolute_difference_in_changes_between_members_as_percent_of_their_mean_size": 15.5}}}, {"quantity": "the reaction energy, in eV", "methods_and_checks": ["Plane-wave PAW DFT on slabs in the DFT code, with no zero-point terms. A learned potential proposed the structures, r²SCAN+rVV10 converged them, and any other method is a single point on those. This sort of step hasn't been checked against measurements. Where 17 of our saddles' energies from the gas were set against experiments, mostly for small molecules on silicon and metals, r²SCAN+rVV10 was off by 0.38 eV on average (70% of their mean size), and too low in 16. On the same structures the error was 0.30 eV (55%) in rev-vdW-DF2, 0.28 eV (51%) in RPBE. RPBE has no dispersion term, so can put a state that dispersion binds, as it does a large adsorbed molecule, far too high. The methods' agreement is therefore also counted without it. A value “on a cluster” is a hybrid's on the slab, corrected to the named method on a cluster that is cut from it, and so isn't independent of that hybrid's."], "members": [{"member": "GeCl₂(g) + Cl* → GeCl₃*", "r²SCAN+rVV10": -0.82, "CCSD(T) on a cluster": -0.8, "HSE06-D3(BJ)": -0.91, "rev-vdW-DF2": -0.46, "RPBE": 0.35, "ωB97M-V": -0.71}, {"member": "GeH₂(g) + Cl* → GeH₂Cl*", "r²SCAN+rVV10": -2.36, "CCSD(T) on a cluster": -2.22, "HSE06-D3(BJ)": -2.38, "rev-vdW-DF2": -2.09, "RPBE": -1.7, "ωB97M-V": -2.16}, {"member": "SiCl₂(g) + Cl* → SiCl₃*", "r²SCAN+rVV10": -2.2, "CCSD(T) on a cluster": -2.12, "HSE06-D3(BJ)": -2.25, "rev-vdW-DF2": -1.84, "RPBE": -1.13, "ωB97M-V": -2.02}, {"member": "SiH₂(g) + Cl* → SiH₂Cl*", "note": "Its own record lists a doubt.", "r²SCAN+rVV10": -3.29, "CCSD(T) on a cluster": -3.1, "HSE06-D3(BJ)": -3.3, "rev-vdW-DF2": -3.02, "RPBE": -2.68, "ωB97M-V": -3.07}], "agreement": {"margin": 0.03, "all methods but CCSD(T) on a cluster and RPBE": {"on_each_member's_sign": {"agree": 4, "disagree": 0}, "on_each_pair's_order": {"agree": 6, "disagree": 0}}, "all methods": {"on_each_member's_sign": {"agree": 3, "disagree": 1}, "on_each_pair's_order": {"agree": 6, "disagree": 0}}, "HSE06-D3(BJ) against r²SCAN+rVV10": {"on_each_member's_sign": {"agree": 4, "disagree": 0}, "on_each_pair's_order": {"agree": 6, "disagree": 0}, "mean_difference": -0.0425, "mean_absolute_difference_as_percent_of_the_mean_size": 2.0, "mean_absolute_difference_in_changes_between_members_as_percent_of_their_mean_size": 3.6}, "rev-vdW-DF2 against r²SCAN+rVV10": {"on_each_member's_sign": {"agree": 4, "disagree": 0}, "on_each_pair's_order": {"agree": 6, "disagree": 0}, "mean_difference": 0.315, "mean_absolute_difference_as_percent_of_the_mean_size": 14.5, "mean_absolute_difference_in_changes_between_members_as_percent_of_their_mean_size": 4.8}, "ωB97M-V against r²SCAN+rVV10": {"on_each_member's_sign": {"agree": 4, "disagree": 0}, "on_each_pair's_order": {"agree": 6, "disagree": 0}, "mean_difference": 0.178, "mean_absolute_difference_as_percent_of_the_mean_size": 8.2, "mean_absolute_difference_in_changes_between_members_as_percent_of_their_mean_size": 4.6}, "CCSD(T) on a cluster against r²SCAN+rVV10": {"on_each_member's_sign": {"agree": 4, "disagree": 0}, "on_each_pair's_order": {"agree": 6, "disagree": 0}, "mean_difference": 0.107, "mean_absolute_difference_as_percent_of_the_mean_size": 5.0, "mean_absolute_difference_in_changes_between_members_as_percent_of_their_mean_size": 7.5}, "RPBE against r²SCAN+rVV10": {"on_each_member's_sign": {"agree": 3, "disagree": 1}, "on_each_pair's_order": {"agree": 6, "disagree": 0}, "mean_difference": 0.877, "mean_absolute_difference_as_percent_of_the_mean_size": 40.5, "mean_absolute_difference_in_changes_between_members_as_percent_of_their_mean_size": 27.6}}}]}